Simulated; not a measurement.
{"formula": "Mn3Ta2O8", "space_group": "I4_1/a", "property": "relaxed structure and ground state", "method": {"name": "PBE+D3", "program": "dft", "in_general": "The crystal is relaxed with density functional theory in a plane-wave PAW code, using PBE+D3, with spin. That is PBE, a GGA functional, with the D3(BJ) correction for dispersion forces. DFT starts from a learned potential's guess (PET-MAD or PET-OMat) where that lies near the starting structure, and from the starting structure too where the guess goes far. A few collinear magnetic orders are tried wherever a moment survives, and the relaxation keeps the starting symmetry unless such an order lowers it. All this is at 0 K, for perfectly ordered crystals, without zero-point energy, spin–orbit coupling or a Hubbard U."}, "caution": "Some of these results are doubtful; see the notes after them.", "structure": {"origin_choice": 2, "cell": {"a": 11.227, "c": 9.793}, "sites": [["Mn", "4a", 0, 0.25, 0.125], ["Mn", "4b", 0, 0.25, 0.625], ["Mn", "16f", 0.111, 0.0412, 0.4116], ["Ta", "16f", 0.0736, 0.0534, 0.8689], ["O", "16f", 0.0379, 0.3958, 0.0224], ["O", "16f", 0.0487, 0.3754, 0.4715], ["O", "16f", 0.0701, 0.4507, 0.755], ["O", "16f", 0.1717, 0.4603, 0.2524]], "relaxed_in": "PBE+D3", "starting_structure": "a measured one from the Crystallography Open Database", "before_relaxation": {"space_group": "I4_1/a", "origin_choice": 2, "cell": {"a": 11.213, "c": 9.772}, "sites": [["Mn", "4a", 0, 0.25, 0.125], ["Mn", "4b", 0, 0.25, 0.625], ["Mn", "16f", 0.1206, 0.0479, 0.4031], ["Ta", "16f", 0.0776, 0.0562, 0.8703], ["O", "16f", 0.0371, 0.3971, 0.0187], ["O", "16f", 0.0491, 0.379, 0.4598], ["O", "16f", 0.0589, 0.4478, 0.7507], ["O", "16f", 0.1828, 0.4632, 0.2421]]}}, "values": {"volume_Å3_per_atom": 11.87, "density_g_per_cm3": 7.05, "formation_energy_eV_per_atom": -2.217, "band_gap_eV": 1.6, "least_direct_gap_eV": 1.6, "magnetic_order": "antiferromagnetic", "net_spin_moment_μB_per_formula_unit": 0.0, "largest_atomic_spin_moment_μB": 4.06}, "measured": ["Measured at 100 K: a = 11.213 Å and c = 9.772 Å (Rickert et al., Inorganic Chemistry, 2015; COD 4343261). The relaxed volume is 0.5% larger. In the measured cell, the relaxed fractional coordinates put every atom within 0.17 Å of its measured place."], "notes_on_the_results": {"notes": ["Relaxed Mn₃Ta₂O₈: space group I4_1/a, 52 atoms in the primitive cell, 11.87 Å³ per atom, 7.05 g/cm³", "Neighbours: Mn1 has 4 O at 1.97 Å [MnO₄ tetrahedron, angles 105 to 119°]. Mn2 has 8 O (4 at 2.13 and 4 at 2.71 Å). Mn3 has 6 O at 1.98 to 2.66 Å [1 more O at 2.92 Å]. Ta has 6 O at 1.93 to 2.10 Å [TaO₆ octahedron, angles 75 to 106°]. O1 has 2 Mn at 1.97 and 2.66 Å and 2 Ta at 2.04 and 2.10 Å. O2 has 1 Ta at 1.97 Å and 3 Mn (1 at 2.11, 1 at 2.13 and 1 at 2.29 Å). O3 has 1 Ta at 1.96 Å and 3 Mn (1 at 1.98, 1 at 2.03 and 1 at 2.71 Å). O4 has 2 Ta at 1.93 and 2.01 Å (152° apart) and 1 Mn at 2.56 Å. The shortest Mn–Mn distance is 3.17 Å, Ta–Ta 3.28 Å and Mn–Ta 3.32 Å.", "Formation energy: −2.217 eV per atom, from antiferromagnetic γ-Mn (space group I4/mmm, not its usual form), bcc Ta (space group Im-3m) and O₂ molecules.", "D3's coefficients for Mn aren't steady in this crystal. As its lengths go from 85% to 102%, their change moves D3's energy by 92 meV per atom, by the program s-dftd3. In our tests of HSE06+D3, crystals in which it moved by over 8 meV per atom typically came out 2% larger in volume than in r²SCAN+rVV10, and others 3% smaller. So this cell and its energy may be false.", "Magnetism: antiferromagnetic, with no net moment. Spins are opposed in all of the Mn3–Mn3 pairs at 3.17 Å and in all at 3.36 Å. The moments within atomic spheres, whose radii are about 0.4 of each atom's shortest bond and so grow with it, are Mn1 ±3.70, Mn2 ±4.06, Mn3 ±3.83, O1 ±0.05 μB.", "This is the lowest state found from 54 collinear starts. On the structure relaxed from parallel spins, rougher runs with fewer k-points give the states these energies in meV per Mn, by the share of pairs that are opposed: this order (all of Mn3–Mn3 at 3.26 Å, all at 3.34 Å, all of Mn2–Mn3 at 3.41 Å and none of Mn1–Mn3 at 3.86 Å), −70; all of Mn3–Mn3 at 3.26 Å, all at 3.34 Å, all of Mn2–Mn3 at 3.41 Å and all of Mn1–Mn3 at 3.86 Å, −69; all of Mn3–Mn3 at 3.26 Å, all at 3.34 Å, all of Mn2–Mn3 at 3.41 Å and half of Mn1–Mn3 at 3.86 Å, −67; parallel, 0. With each relaxed and with the full k-points, this state lies 75 meV per Mn below parallel spins. The list leaves out further states, from −66 up.", "Band gap (PBE+D3): 1.60 eV, direct, at Γ. The valence bands are as high at the zone-boundary point k = (0.5, 0.5, 0.5), to within 0.01 eV. Here k is in the reciprocal axes of the conventional cell."], "on_the_method": {"caveats": ["D3's coefficients for Mn aren't steady in this crystal. As its lengths go from 85% to 102%, their change moves D3's energy by 92 meV per atom, by the program s-dftd3. In our tests of HSE06+D3, crystals in which it moved by over 8 meV per atom typically came out 2% larger in volume than in r²SCAN+rVV10, and others 3% smaller. So this cell and its energy may be false.", "D3's coefficients change steeply with this crystal's size, which may have given it a false cell, energy, modulus or magnetic order."]}}, "run_times": {"this_calculation": ["The learned potential PET-OMat, first guess at the structure, which DFT may not use (52 atoms): 11 s on 4 vCPUs (Intel Xeon).", "PBE+D3 single point, 41 runs (spin-polarised): from 10 s (52 atoms, 3×3×3 k-mesh) to 78 s (52 atoms, 16 k-points, light settings) on 16 vCPUs, summing to 18 min.", "PBE+D3 single point, 17 runs (52 atoms, 16 k-points, spin-polarised, light settings): 18 to 36 s each on 4 vCPUs (AMD EPYC), summing to 7.2 min.", "PBE+D3 relaxation, 3 runs (52 atoms, 3×3×3 k-mesh, spin-polarised): from 30 s (8 steps) to 73 s (11 steps) on 16 vCPUs, summing to 2.4 min.", "PBE+D3 single point with band energies, 2 runs (52 atoms, 4×4×4 k-mesh, spin-polarised): 66 s (bands at 32 k-points) and 72 s (bands at 27 k-points) on 16 vCPUs (AMD EPYC).", "s-dftd3, D3 dispersion energies at several volumes (52 atoms): 2 s on 4 vCPUs (AMD EPYC).", "Together these used 6.5 vCPU-hours."]}}